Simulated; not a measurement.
{"formula": "K2NaVF6", "space_group": "R-3m", "property": "magnetocrystalline anisotropy and orbital moments", "method": {"name": "r²SCAN with spin–orbit coupling, in the projected form, by second variation", "program": "dft", "known_error": "Our tests hardly cover such a crystal, and so don't give its error. r²SCAN has no unique form for spins that can tilt. On 60 random magnets with small cells, in the DFT code but with older PAW data and coarser k-meshes, the spin–orbit part in its multicollinear form, which we trust less, differed from the projected form's by a median of 21%, and had the other sign for 6. In the projected form, second variation came within 10% of self-consistent runs for 56 of the 58 of those that had both."}, "notes": ["These values belong to the calculated collinear order, which may well not be the real one, and another order would have others.", "The remaining notes are on the crystal's structure and ground state.", "In our tests on five chlorides and bromides, the gap in r²SCAN with a U was up to 1.5 eV too narrow. We have tested no fluoride, whose gap may be several eV too narrow.", "r²SCAN+U can choose the wrong magnetic order, or give one to a crystal that really has none.", "With a U, an order of the d orbitals can distort a crystal far more than it really does."], "caution": "Some of these results are doubtful; see the notes after them.", "structure": {"cell": {"a": 5.854, "c": 14.425}, "sites": [["K", "6c", 0, 0, 0.2488], ["Na", "3a", 0, 0, 0], ["V", "3b", 0, 0, 0.5], ["F", "18h", 0.1559, 0.8441, 0.5778]], "relaxed_in": "r²SCAN+U (U = 1 eV on V)", "starting_structure": "a calculated one from the Materials Project"}, "values": {"anisotropy_constant_MJ_per_m3": -0.18, "anisotropy_energy_meV_per_magnetic_atom": -0.16, "easy_plane_at_right_angles_to": "c", "direction_is_clear_of_the_known_error": null, "spin_magnetisation_T": 0.16, "orbital_moments_μB": {"spins along c": {"V": -0.023}, "spins along a": {"V": -0.037}}}, "ground_state": {"method": "r²SCAN+U", "program": "dft", "energy_above_hull_meV_per_atom": 0, "magnetic_order": "ferromagnetic", "kind_of_order_is_decided_in_this_method": false}, "notes_on_the_results": {"notes": ["These values may be far off, even in sign, since it is an insulator whose V has 2 of one spin's d orbitals, and none of the other's, over 80% full.", "Spin–orbit coupling is added to the collinear state by second variation. In r²SCAN the spin moments within atomic spheres are V 1.52 μB. This calculation leaves out the U, so its moments and gap differ from the ground state's. Without spin–orbit coupling, and on a rough k-mesh, the gap is about 1.1 eV.", "The spins come out lying in the plane at right angles to c. Along c they cost 0.159 meV per magnetic atom more, so K = −0.179 MJ/m³. In our tests on insulators semilocal functionals have missed by as much as this K, so which direction is easiest is in some doubt.", "In meV per magnetic atom, the energy along a less that along c is made of −0.158 from spin–orbit coupling in second variation and −0.001 from the dipolar fields between the atoms (without a sample's shape). Half the change in each element's spin–orbit energy is K +0.000, Na +0.000, V −0.139, F −0.018. That splits what two elements cause together equally between them, and would add up to the first part if second order were exact.", "Orbital moments are means over a site's atoms, projected on orthogonalised (Löwdin) atomic orbitals, in second variation, and positive where parallel to the atom's spin.", "The anisotropy field 2|K|/M would be 2.76 T, but no field, magnetic hardness or energy product is given as a value where μ₀M is under 0.2 T.", "The dipolar part is summed over the spin density of the run without spin–orbit coupling. It leaves out each atom's field on itself, taking an atom to be all the points that lie nearest to it. With touching spheres as the atoms, it would be −0.005 meV per magnetic atom, in place of −0.001.", "In its projected form, r²SCAN sees the spin density only along the direction that is being tested, so a tilt of the spins away from that direction has no exchange field.", "The finest k-mesh has 512 points, with a smearing of 0.05 eV. The directions are compared by their free energies at that smearing. The PAW data and the cutoff, of 627 eV, are the defaults of the DFT code.", "The anisotropy is for 0 K, and includes the dipolar energy. We haven't tested the orbital moments against measurements. The anisotropy belongs to the distorted crystal, and can be quite different in space group Fm-3m, with which the relaxation began.", "The remaining notes are on the crystal's structure and ground state.", "The crystal's structure is within 0.1 Å of space group Fm-3m.", "The crystal's relaxation began in space group Fm-3m with 10 atoms in the primitive cell, and didn't keep that symmetry.", "The magnetic order is undecided, since the lowest states are too close to rank with confidence.", "The gap depends on the order: in r²SCAN+U and on the same k-points, another state, with opposed spins and no net moment, has a gap that is 0.08 eV wider."]}, "run_times": {"this_property": ["r²SCAN single point (10 atoms, 4×4×4 k-mesh, spin-polarised): 22 s on 4 vCPUs (Intel Xeon).", "NumPy and SciPy, dipolar sum over the spin density: 32 s on 4 vCPUs (Intel Xeon).", "r²SCAN single point with force-theorem magnetic anisotropy, continued from the converged state (10 atoms, 4×4×4 k-mesh, 8×8×8 k-mesh for the non-self-consistent bands, spin-polarised): 84 s on 4 vCPUs (Intel Xeon).", "Together these used 9.2 vCPU-minutes."]}}